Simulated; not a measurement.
{"formula": "YNiGe3", "space_group": "Cmmm", "property": "relaxed structure and ground state", "method": {"name": "vdW-DF2", "program": "VASP 6.6.1", "in_general": "The crystal is relaxed with density functional theory in VASP, a plane-wave PAW code, using vdW-DF2, a nonlocal van der Waals functional, with spin. DFT starts from a learned potential's guess (PET-MAD or PET-OMat) where that lies near the starting structure, and from the starting structure too where the guess goes far. A few collinear magnetic orders are tried wherever a moment survives, and the relaxation keeps the starting symmetry unless such an order lowers it. All this is at 0 K, for perfectly ordered crystals, without zero-point energy, spin–orbit coupling or a Hubbard U. VASP gives the energies, forces and stresses, and our own optimiser moves the atoms and the cell, with the stress corrected for the finite cutoff."}, "structure": {"cell": {"a": 4.292, "b": 22.183, "c": 4.247}, "sites": [["Y", "4i", 0, 0.1697, 0], ["Ni", "4j", 0, 0.3889, 0.5], ["Ge", "4i", 0, 0.4417, 0], ["Ge", "4j", 0, 0.0587, 0.5], ["Ge", "4j", 0, 0.2829, 0.5]], "relaxed_in": "vdW-DF2", "starting_structure": "a calculated one from the Materials Project", "before_relaxation": {"space_group": "Cmmm", "cell": {"a": 4.066, "b": 21.508, "c": 4.088}, "sites": [["Y", "4i", 0, 0.1687, 0], ["Ni", "4j", 0, 0.39, 0.5], ["Ge", "4i", 0, 0.4427, 0], ["Ge", "4j", 0, 0.0573, 0.5], ["Ge", "4j", 0, 0.2839, 0.5]]}}, "values": {"volume_Å3_per_atom": 20.21, "density_g_per_cm3": 6.01, "formation_energy_eV_per_atom": -0.395, "band_gap_eV": 0.0, "magnetic_order": "none"}, "notes_on_the_results": {"notes": ["Relaxed YNiGe₃: space group Cmmm, 10 atoms in the primitive cell, 20.21 Å³ per atom, 6.01 g/cm³", "Neighbours: Y has 10 Ge at 3.20 to 3.29 Å and 4 Ni at 3.29 Å. Ni has 5 Ge (1 at 2.35, 2 at 2.42 and 2 at 2.44 Å) and 4 Y at 3.29 Å. Ge1 has 2 Ni at 2.42 Å, 1 Ge at 2.59 Å and 2 Y at 3.27 Å [4 more Ge at 3.02 Å]. Ge2 has 2 Ni at 2.44 Å, 1 Ge at 2.61 Å and 2 Y at 3.25 Å [4 more Ge at 3.02 Å]. Ge3 has 1 Ni at 2.35 Å, 2 Ge at 2.60 Å and 6 Y (4 at 3.20 and 2 at 3.29 Å).", "Formation energy: −0.395 eV per atom, from hcp Y (space group P6_3/mmc), ferromagnetic fcc Ni (space group Fm-3m) and Ge (space group Fd-3m).", "Magnetism: no moments. No lower state came from starting with parallel or opposed spins.", "Band gap (vdW-DF2): none, so it is a metal. The density of states at the Fermi level, averaged over about 0.1 eV, is 0.36 per eV per atom."]}, "run_times": {"this_calculation": ["VASP, vdW-DF2 single point, 10 runs (10 atoms): from 1.8 min (120 k-points, light settings) to 34 min (120 k-points, spin-polarised, light settings) on 16 vCPUs, summing to 74 min.", "VASP, vdW-DF2 single point, 4 runs (20 atoms, spin-polarised, light settings): from 7.5 min (60 k-points) to 23 min (80 k-points) on 32 vCPUs, summing to 57 min.", "The learned potential PET-OMat, finite-difference Hessian to precondition DFT's relaxation (10 atoms): 7 s on 4 vCPUs (AMD EPYC).", "VASP, vdW-DF2 relaxation (10 atoms, 100 k-points, 10 steps): 25 min on 16 vCPUs (AMD EPYC).", "VASP, vdW-DF2 single point with band energies (10 atoms, 243 k-points, bands at 116 k-points): 7.1 min on 16 vCPUs (Intel Xeon).", "Together these used 59 vCPU-hours."]}}